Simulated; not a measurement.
{"formula": "TiV3Se8", "space_group": "R-3m", "property": "electric field gradients and quadrupole couplings", "method": {"name": "r²SCAN+rVV10", "program": "dft", "known_error": "In our tests on 74 crystals, none a known magnet or with a U, 83 quadrupole couplings lay typically 10% from the measured ones, but small ones can be far off, and in four salts with nearly degenerate d orbitals Fe's Mössbauer splittings were mostly 1.6 to 3 times too large."}, "notes": ["The gradients are for atoms at rest. Vzz is the tensor's principal value of largest size. A coupling is the size of eQVzz/h, for the isotope's tabulated quadrupole moment Q (Stone, IAEA, INDC(NDS)-0833, 2021). A site's number counts its element's sites in the structure's order.", "The gradients are those of the magnetic state, whose order, uneven filling of the orbitals or slight distortion can give a site a gradient or an asymmetry that the structure's symmetry forbids. Where it makes a site's atoms differ, the largest is given. An NQR line leaves out the hyperfine field of that order, which would split it.", "The remaining notes are on the crystal's structure and ground state.", "Without a U, r²SCAN+rVV10 can turn an insulating sulfide or selenide with moments into a metal, as r²SCAN did GaV₄S₈ in our tests, though most such metals had no gap in HSE06 either.", "r²SCAN+rVV10 can give a metal moments that are too large, or that the real one lacks, and can choose the wrong order."], "caution": "Some of these results are doubtful; see the notes after them.", "values": {"sites": {"Ti": {"Vzz_1e21_V_per_m2": -3.56, "asymmetry": 0.0, "isotope": "49Ti", "quadrupole_coupling_size_MHz": 21.3, "highest_NQR_line_MHz": 4.55}, "V": {"Vzz_1e21_V_per_m2": 3.83, "asymmetry": 0.53, "Vzz_axis": "at 33° to its shortest bond (to Se)", "isotope": "51V", "quadrupole_coupling_size_MHz": 4.81, "highest_NQR_line_MHz": 1.0}, "Se1": {"Vzz_1e21_V_per_m2": -8.62, "asymmetry": 0.0}, "Se2": {"Vzz_1e21_V_per_m2": -9.9, "asymmetry": 0.1}}}, "structure": {"cell": {"a": 6.841, "c": 18.95}, "sites": [["Ti", "3a", 0, 0, 0], ["V", "9e", 0.5, 0, 0], ["Se", "6c", 0, 0, 0.2529], ["Se", "18h", 0.1653, 0.8347, 0.5846]], "relaxed_in": "r²SCAN+rVV10", "starting_structure": "a calculated one from the Alexandria database"}, "ground_state": {"method": "r²SCAN+rVV10", "program": "dft", "energy_above_hull_meV_per_atom": 16, "magnetic_order": "ferromagnetic", "kind_of_order_is_decided_in_this_method": false}, "notes_on_the_results": {"notes": ["By Löwdin's projections, V's d orbitals hold 3.76 electrons, and dxy + dx²−y² − (dxz + dyz)/2 − dz² is +0.17, with z along the axis of Vzz. These counts move charge from anions to cations, so they compare only between sites with like neighbours, and to about 0.03 electron. A positive imbalance makes Vzz more positive, but uneven p orbitals, which aren't counted, often outweigh it.", "At Ti, Se1 and Se2, a coarser mesh of k-points may change the gradient by up to a quarter, or by 0.04 × 10²¹ V/m² where it is small.", "The remaining notes are on the crystal's structure and ground state.", "The magnetic order is undecided, since the lowest states are too close to rank with confidence."]}, "run_times": {"this_property": ["r²SCAN+rVV10 single point with electric field gradients, 2 runs (12 atoms, spin-polarised): 39 s (800 k-points) and 40 s (432 k-points) on 16 vCPUs (AMD EPYC).", "r²SCAN+rVV10 single point (12 atoms, 8×8×8 k-mesh, spin-polarised): 49 s on 16 vCPUs (AMD EPYC).", "Together these used 34 vCPU-minutes."]}}